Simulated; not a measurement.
{"formula": "CaGa2P2", "space_group": "P6_3/mmc", "property": "electronic permittivity and Born charges", "method": {"name": "HSE06 perturbation theory, with the ions held, on the structure from r²SCAN", "program": "dft", "known_error": "In our tests of HSE06 on 19 crystals without moments, the electronic permittivity was typically 2% from the measured one, and at worst 35% too low."}, "notes": ["The indices and the reflectance, at normal incidence, hold well below the gap and above the vibrations, and the polarisability is by Clausius and Mossotti's relation. A single permittivity is a mean over directions, and the single index and the reflectance follow from the mean electronic permittivity. The principal indices are listed lowest first, and the birefringence is their spread.", "Tensors have x along a and y in the plane of a and b, and a Born tensor is that of the atom at its site's listed position, with a row for each direction of the field.", "The structure's stability wasn't tested in HSE06."], "caution": "Some of these results are doubtful; see the notes after them.", "structure": {"cell": {"a": 3.839, "c": 16.397}, "sites": [["Ca", "2a", 0, 0, 0], ["Ga", "4f", "1/3", "2/3", 0.1754], ["P", "4f", "1/3", "2/3", 0.6154]], "relaxed_in": "r²SCAN", "starting_structure": "a calculated one from the Materials Project"}, "values": {"electronic_permittivity": 9.86, "refractive_index": 3.14, "principal_refractive_indices": [3.127, 3.127, 3.163], "birefringence": 0.036, "reflectance_below_the_gap": 0.267, "electronic_polarisability_Å3_per_formula_unit": 18.7, "electronic_permittivity_tensor": [[9.78, 0, 0], [0, 9.78, 0], [0, 0, 10.0]], "born_charges_e": [{"site": "Ca", "mean": 2.62, "tensor": [[2.13, 0, 0], [0, 2.13, 0], [0, 0, 3.61]]}, {"site": "Ga", "mean": 1.8, "tensor": [[2.12, 0, 0], [0, 2.12, 0], [0, 0, 1.16]]}, {"site": "P", "mean": -3.11, "tensor": [[-3.19, 0, 0], [0, -3.19, 0], [0, 0, -2.97]]}]}, "ground_state": {"method": "r²SCAN", "program": "dft", "energy_above_hull_meV_per_atom": 0, "magnetic_order": "none"}, "notes_on_the_results": {"notes": ["Where the gap without exact exchange is narrow or closed, as it is here, HSE06's electronic permittivity can be far off.", "The remaining notes are on the crystal's structure and ground state.", "In r²SCAN, a gap as narrow as this crystal's is often half the real one, or less."]}, "run_times": {"this_property": ["HSE06 single point (10 atoms, 72 k-points): 27 s on 16 vCPUs (AMD EPYC).", "HSE06 DFPT permittivity and Born charges with their ground state (10 atoms, 72 k-points, 784-point k-mesh for the field's response in a reduced basis, 9-point k-mesh for the exact exchange in that response): 13 min on 32 vCPUs (Intel Xeon).", "Together these used 7.0 vCPU-hours."]}}